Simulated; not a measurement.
{"formula": "Cu8Zn2Ga", "space_group": "C2/m", "property": "optical response and colour of a metal", "method": {"name": "r²SCAN", "program": "dft", "known_error": "In our tests on 21 metals, its reflectance near 633 nm missed the measured one by 4 percentage points in the median, but by 19 to 28 in copper, TiN and AuAl₂, and in an earlier test by 38 in VN."}, "notes": ["The spectrum is that of independent particles, without local fields or spin–orbit coupling. The free electrons' damping isn't calculated, but taken as 0.1 eV. The transitions between bands are smeared by 0.1 eV, and their lifetimes, which would smooth peaks and dips, are left out.", "A reflectance is a flat surface's at normal incidence, and the colour is that of its mirror reflection in daylight. They and ε are means over polarisations. The film is free-standing and has that mean ε, and the sunlight is AM1.5G. The sphere is far smaller than the wavelength, and a value for a range is a mean over photon energy.", "r²SCAN puts the filled d bands of Cu too high, so any transitions from them begin too low, in a true metal by some tenths of an eV.", "The lowest plasmon is taken as the first energy at which ε₁ rises through zero with an ε₂ under 2, or under 5 if that zero is sharp. The strongest peak of energy loss can lie far higher. Over 8 eV ε₁ often grazes zero, so the plasmon can be many eV wide, and another zero could have counted. Its energy hasn't been tested against measurement."], "values": {"unscreened_plasma_energy_of_free_electrons_eV": 8.48, "least_unscreened_plasma_energy_over_polarisations_eV": 8.09, "polarisation_of_plasmon_and_onset": "none, as they are those of the mean ε", "lowest_plasmon_eV": 12.16, "interband_onset_eV": null, "reflectance_percent": {"450 nm": 48, "550 nm": 71, "633 nm": 91, "650 nm": 92}, "permittivity_at_633_nm": {"ε1": -15, "ε2": 2.9}, "interband_ε2": {"0.5 eV": 57, "0.75 eV": 37, "1 eV": 12, "1.25 eV": 5.8, "1.5 eV": 3.3, "2 eV": 2.1, "3 eV": 9.6, "5 eV": 6.2}, "plasmonic_quality_−ε1/ε2_at_633_nm": 5.2, "colour_CIELAB": {"L*": 88, "a*": 9, "b*": 22, "C*": 24}, "sunlight_absorbed_by_an_opaque_piece_percent": 18, "daylight_through_a_10_nm_film_percent": 52, "width_of_hyperbolic_range_eV": 0.0, "absorption_of_a_small_sphere_in_water_um2_per_um3": {"400 to 700 nm": 26, "700 to 1350 nm": 0.71}, "mean_interband_ε2_from_800_to_2500_nm": 20}, "structure": {"cell": {"a": 13.018, "b": 3.673, "c": 5.777, "beta": 106.21}, "sites": [["Cu", "4i", 0.0903, 0, 0.452], ["Cu", "4i", 0.181, 0, 0.9119], ["Cu", "4i", 0.3624, 0, 0.8174], ["Cu", "4i", 0.4556, 0, 0.2764], ["Zn", "4i", 0.2764, 0, 0.3583], ["Ga", "2a", 0, 0, 0]], "relaxed_in": "r²SCAN", "starting_structure": "a guess, made by putting other elements into a known structure and scaling its cell"}, "ground_state": {"method": "r²SCAN", "program": "dft", "energy_above_hull_meV_per_atom": 8, "magnetic_order": "none"}, "notes_on_the_results": {"notes": ["The free electrons' plasma energy is 8.48 eV (8.8 at 29° from a, 8.5 along b and 8.1 at 13° from c). With the transitions between bands, the lowest plasmon lies at 12.16 eV, where the mean ε₁ rises through zero and ε₂, with the free electrons' part, is 1.6.", "Up to 8 eV, the mean ε₂ of the transitions between bands has a local peak of 9.8 at 3.1 eV. It is already over 1 at 0.3 eV, the lowest energy that is looked at, so no onset is given. A clear window, in which it stays under 1 just above the plasmon, is looked for only where the plasmon lies under 5 eV.", "Between 0.5 and 5 eV, a small sphere of it in water absorbs with its most prominent peak at 2.40 eV, where its cross-section for each volume is 42 μm² per μm³ and ε is −4.5 + 5.6i for the polarisation that absorbs most. By 5 eV that cross-section has risen further, to 84. The sphere's plasmon needs ε₁ near −3.5 and a small ε₂."]}, "run_times": {"this_property": ["r²SCAN single point with independent-particle optics (11 atoms, 450 k-points, 140 bands, k·p interpolation between the k-points): 85 s on 16 vCPUs (AMD EPYC)."]}}